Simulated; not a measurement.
{"formula": "Ba2PdCu3", "space_group": "Fmmm", "property": "electric field gradients and quadrupole couplings", "method": {"name": "r²SCAN", "program": "our DFT code", "known_error": "In our tests on 74 crystals, 83 quadrupole couplings of various elements lay typically 10% from the measured ones, and within 25% four times in five, though small ones can be far off."}, "notes": ["The gradients are for atoms at rest. Vzz is the tensor's principal value of largest size. A coupling is the size of eQVzz/h, for the isotope's tabulated quadrupole moment Q (Stone, IAEA, INDC(NDS)-0833, 2021). A site's number counts its element's sites in the structure's order.", "The gradient at Pd is what is left of large parts that cancel. In our repeats of gradients over 0.3 × 10²¹ V/m² that passed our other checks, our DFT code's and VASP's sizes differed by over a quarter at 3 of 36 sites of Pd and 12 of 55 of Pt."], "caution": "Some of these results are doubtful; see the notes after them.", "structure": {"cell": {"a": 8.751, "b": 8.958, "c": 15.157}, "sites": [["Ba", "8f", 0.25, 0.25, 0.25], ["Ba", "8h", 0, 0.2468, 0], ["Pd", "8i", 0, 0, 0.1662], ["Cu", "8i", 0, 0, 0.3365], ["Cu", "16n", 0.2444, 0, 0.4183]], "relaxed_in": "r²SCAN", "starting_structure": "a calculated one from the Alexandria database"}, "values": {"sites": {"Ba1": {"Vzz_1e21_V_per_m2": -7.32, "asymmetry": 0.32, "isotope": "137Ba", "quadrupole_coupling_size_MHz": 41.8, "highest_NQR_line_MHz": 21.3}, "Ba2": {"Vzz_1e21_V_per_m2": -8.35, "asymmetry": 0.28, "isotope": "137Ba", "quadrupole_coupling_size_MHz": 47.7, "highest_NQR_line_MHz": 24.2}, "Pd": {"Vzz_1e21_V_per_m2": 7.51, "asymmetry": 0.03, "isotope": "105Pd", "quadrupole_coupling_size_MHz": 120, "highest_NQR_line_MHz": 35.9}, "Cu1": {"Vzz_1e21_V_per_m2": 5.46, "asymmetry": 0.31, "Vzz_axis": "along b", "isotope": "63Cu", "quadrupole_coupling_size_MHz": 29.0, "highest_NQR_line_MHz": 14.8}, "Cu2": {"Vzz_1e21_V_per_m2": 5.44, "asymmetry": 0.3, "Vzz_axis": "along b", "isotope": "63Cu", "quadrupole_coupling_size_MHz": 28.9, "highest_NQR_line_MHz": 14.7}}}, "ground_state": {"method": "r²SCAN", "program": "our DFT code", "energy_above_hull_meV_per_atom": 57, "magnetic_order": "none"}, "notes_on_the_results": {"notes": ["By Löwdin's projections, Cu1's d orbitals hold 9.80 electrons, and dxy + dx²−y² − (dxz + dyz)/2 − dz² is −0.01, with z along the axis of Vzz; Cu2's d orbitals hold 9.80 electrons, and dxy + dx²−y² − (dxz + dyz)/2 − dz² is −0.01, with z along the axis of Vzz. These counts move charge from anions to cations, so they compare only between sites with like neighbours, and to about 0.03 electron. A positive imbalance makes Vzz more positive, but uneven p orbitals, which aren't counted, often outweigh it.", "At Ba1, Ba2 and Pd, a coarser mesh of k-points may change the gradient by up to a quarter, or by 0.04 × 10²¹ V/m² where it is small."]}, "run_times": {"this_property": ["Our DFT code, r²SCAN single point with electric field gradients (12 atoms, 600 k-points): 25 s on 16 vCPUs (AMD EPYC).", "Our DFT code, r²SCAN single point with electric field gradients (12 atoms, 288 k-points): 42 s on 4 vCPUs (AMD EPYC).", "Our DFT code, r²SCAN single point (12 atoms, 288 k-points): 52 s on 4 vCPUs (AMD EPYC).", "Together these used 13 vCPU-minutes."]}}